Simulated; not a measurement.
{"formula": "C12H9EuN2O8", "space_group": "Cc", "property": "one free layer's structure and bands, and the energy to peel it off the crystal", "method": {"name": "r²SCAN+rVV10", "program": "dft", "known_error": "Layers with moments or a Hubbard U are all but untested against measurement, and in our tests of r²SCAN+rVV10 on others its exfoliation energies lay within the wide scatter of measurements for three crystals and 35% under the one measurement for a fourth, and of gapless layers only graphene has been compared, whose work function it put 0.3 eV too low."}, "notes": ["The layers touch through hydrogen atoms and may be held by hydrogen bonds, which hold none of the crystals in our tests.", "The layer is polar, so its work functions are for its lower face and then its upper one, by the heights in its structure.", "The layer's values leave out spin–orbit coupling.", "The free layer keeps the order of spins that it has within the crystal, and no other was tried.", "The shortest contact between the crystal's layers is H–O.", "The layer was relaxed with about 14 Å of vacuum between its images, keeping its symmetry, and wasn't tested for distortions or unstable vibrations. Its cell is converged to about 0.3% by its stress, with any steps made between relaxations in fixed cells.", "The space group and the ground state are the bulk crystal's, as are the sizes of the errors in the later notes, though their warnings about the method hold for the layer too.", "The remaining notes are on the crystal's structure and ground state.", "r²SCAN puts Eu's filled 4f levels too high, which narrows the gap of a compound of divalent Eu or closes it, and its volume can be 5% too small. It also binds trivalent Eu too weakly, by about 0.6 eV for each Eu atom beyond its usual error, in our test against measurement.", "Beside the open 4f shell of trivalent Ce, Eu or Yb, the gap in r²SCAN+rVV10 usually opens at the 4f levels, and was 4 to 8 times too narrow in our tests on five oxides.", "r²SCAN+rVV10 can choose the wrong magnetic order, or give one to a crystal that really has none."], "caution": "Some of these results are doubtful; see the notes after them.", "structure": {"free_layer": {"layer_group_in_its_standard_setting": "pb11", "cell": {"a": 7.545, "b": 10.016, "gamma": 90.0}, "columns": ["element", "x", "y", "height_Å", "moment_within_its_sphere_μB"], "atoms": [["N", 0.3728, 0.6817, -0.499, -0.01], ["N", 0.8728, 0.3183, -0.499, -0.01], ["N", 0.0158, 0.0858, 0.061, 0.0], ["N", 0.5158, 0.9142, 0.061, 0.0], ["H", 0.2019, 0.5731, -3.953, 0.0], ["H", 0.7019, 0.4269, -3.953, 0.0], ["H", 0.2967, 0.915, -3.483, 0.0], ["H", 0.7967, 0.085, -3.483, 0.0], ["H", 0.1989, 0.4125, -2.013, 0.0], ["H", 0.6989, 0.5875, -2.013, 0.0], ["H", 0.3927, 0.2419, -1.705, 0.0], ["H", 0.8927, 0.7581, -1.705, 0.0], ["H", 0.0619, 0.7552, 0.454, 0.0], ["H", 0.5619, 0.2448, 0.454, 0.0], ["H", 0.3199, 0.4132, 2.721, 0.0], ["H", 0.8199, 0.5868, 2.721, 0.0], ["H", 0.238, 0.7334, 3.766, 0.0], ["H", 0.738, 0.2666, 3.766, 0.0], ["H", 0.2915, 0.3057, 3.854, 0.0], ["H", 0.7915, 0.6943, 3.854, 0.0], ["H", 0.2763, 0.5813, 3.953, 0.0], ["H", 0.7763, 0.4187, 3.953, 0.0], ["Eu", 0.0057, 0.2678, 1.792, 6.17], ["Eu", 0.5057, 0.7323, 1.792, 6.17], ["C", 0.2493, 0.601, -2.97, 0.0], ["C", 0.7493, 0.399, -2.97, 0.0], ["C", 0.3067, 0.7339, -2.794, 0.0], ["C", 0.8067, 0.2661, -2.794, 0.0], ["C", 0.2489, 0.5133, -1.917, 0.0], ["C", 0.7489, 0.4867, -1.917, 0.0], ["C", 0.3796, 0.0289, -1.806, 0.0], ["C", 0.8796, 0.9711, -1.806, 0.0], ["C", 0.3682, 0.7724, -1.487, 0.0], ["C", 0.8682, 0.2276, -1.487, 0.0], ["C", 0.4319, 0.151, -1.202, -0.01], ["C", 0.9319, 0.849, -1.202, -0.01], ["C", 0.4268, 0.9075, -1.095, -0.02], ["C", 0.9268, 0.0925, -1.095, -0.02], ["C", 0.3147, 0.5572, -0.686, -0.01], ["C", 0.8147, 0.4428, -0.686, -0.01], ["C", 0.0239, 0.8474, -0.026, 0.01], ["C", 0.5239, 0.1526, -0.026, 0.01], ["C", 0.3186, 0.4674, 0.489, 0.0], ["C", 0.8186, 0.5326, 0.489, 0.0], ["C", 0.0682, 0.9687, 0.575, -0.02], ["C", 0.5682, 0.0313, 0.575, -0.02], ["C", 0.1722, 0.9736, 1.843, 0.0], ["C", 0.6722, 0.0264, 1.843, 0.0], ["O", 0.3005, 0.8125, -3.824, -0.01], ["O", 0.8005, 0.1875, -3.824, -0.01], ["O", 0.2877, 0.0319, -2.873, -0.05], ["O", 0.7877, 0.9681, -2.873, -0.05], ["O", 0.2368, 0.359, 0.44, -0.01], ["O", 0.7368, 0.641, 0.44, -0.01], ["O", 0.4048, 0.5057, 1.526, -0.01], ["O", 0.9048, 0.4943, 1.526, -0.01], ["O", 0.2462, 0.8669, 2.234, -0.01], ["O", 0.7462, 0.1331, 2.234, -0.01], ["O", 0.182, 0.0835, 2.457, -0.02], ["O", 0.682, 0.9165, 2.457, -0.02], ["O", 0.2333, 0.3774, 3.386, 0.0], ["O", 0.7333, 0.6226, 3.386, 0.0], ["O", 0.3313, 0.6684, 3.896, 0.0], ["O", 0.8313, 0.3316, 3.896, 0.0]], "relaxed_in": "r²SCAN+rVV10"}, "bulk_crystal": {"cell": {"a": 17.753, "b": 10.293, "c": 7.255, "beta": 97.44}, "sites": [["N", "4a", 0, 0.0881, 0], ["N", "4a", 0.0279, 0.3178, 0.8656], ["H", "4a", 0.1154, 0.2161, 0.4103], ["H", "4a", 0.1102, 0.41, 0.2327], ["H", "4a", 0.2037, 0.0915, 0.8848], ["H", "4a", 0.2267, 0.4495, 0.8055], ["H", "4a", 0.2379, 0.1386, 0.3291], ["H", "4a", 0.2583, 0.2221, 0.1619], ["H", "4a", 0.2829, 0.1972, 0.7504], ["H", "4a", 0.3374, 0.0799, 0.7346], ["H", "4a", 0.4869, 0.2637, 0.0197], ["Eu", "4a", 0.3942, 0.2406, 0.4573], ["C", "4a", 0.0123, 0.1429, 0.4988], ["C", "4a", 0.0364, 0.4401, 0.8107], ["C", "4a", 0.0685, 0.1031, 0.9428], ["C", "4a", 0.0824, 0.1316, 0.439], ["C", "4a", 0.0879, 0.2384, 0.8972], ["C", "4a", 0.1068, 0.4913, 0.7827], ["C", "4a", 0.1128, 0.0086, 0.4129], ["C", "4a", 0.1628, 0.2858, 0.8826], ["C", "4a", 0.1702, 0.4143, 0.8209], ["C", "4a", 0.3993, 0.4658, 0.1097], ["C", "4a", 0.4662, 0.0192, 0.7775], ["C", "4a", 0.4733, 0.4701, 0.0321], ["O", "4a", 0.1796, 0.0022, 0.3514], ["O", "4a", 0.2237, 0.2149, 0.9262], ["O", "4a", 0.2675, 0.2137, 0.2976], ["O", "4a", 0.3097, 0.1497, 0.6618], ["O", "4a", 0.3609, 0.4307, 0.6064], ["O", "4a", 0.3807, 0.3604, 0.1782], ["O", "4a", 0.4049, 0.0313, 0.3199], ["O", "4a", 0.4701, 0.1303, 0.7089]], "relaxed_in": "r²SCAN+rVV10", "starting_structure": "a measured one from the Crystallography Open Database"}}, "values": {"exfoliation_energy_meV_per_Å2": null, "exfoliation_energy_without_relaxing_the_layer_meV_per_Å2": 45.6, "layer_band_gap_eV": null, "layer_spacing_in_the_crystal_Å": 8.8, "shortest_contact_between_layers_Å": 1.74}, "ground_state": {"method": "r²SCAN+rVV10", "program": "dft", "energy_above_hull_meV_per_atom": 171, "magnetic_order": "ferromagnetic", "kind_of_order_is_decided_in_this_method": false}, "notes_on_the_results": {"notes": ["As the free layer relaxes it breaks or forms bonds (H–O goes from 1.34 to 1.08 Å), so it's no longer the crystal's layer. So the relaxed layer's figures are unreliable, and none is given as a value. Its structure is given as its runs left it.", "The layer changes its shape when it's freed, with atoms moving by up to 1.4 Å.", "The layer's bands touch or nearly do, so in this method any gap is under 0.05 eV.", "Those are one spin's bands, and the other spin has a gap.", "The remaining notes are on the crystal's structure and ground state.", "Its Eu has a moment of about 6 μB, which marks it as trivalent, or nearly so. The real trivalent ion has no moment in its ground state, since its orbital moment, which is left out here, cancels its spin. r²SCAN+rVV10 also puts its one empty majority-spin 4f level at or just above the Fermi level, which closes any real gap or makes it far too narrow.", "The magnetic order is undecided, since the lowest states are too close to rank with confidence."]}, "run_times": {"this_property": ["r²SCAN+rVV10 single point, 14 runs (64 atoms, spin-polarised): from 2.9 min (48 k-points, cell with vacuum) to 19 min (384 k-points) on 16 vCPUs, summing to 2.4 h.", "r²SCAN+rVV10 relaxation in a fixed cell, 8 runs (64 atoms, spin-polarised): from 5.2 min (48 k-points, cell with vacuum, 8 steps) to 20 min (384 k-points, 20 steps) on 16 vCPUs (AMD EPYC), summing to 84 min.", "r²SCAN+rVV10 relaxation in a fixed cell (64 atoms, 384 k-points, spin-polarised, 16 steps): 11 min on 32 vCPUs (AMD EPYC).", "r²SCAN+rVV10 single point with band energies, 3 runs (64 atoms, 48 k-points, spin-polarised, cell with vacuum): from 4.8 min (bands at 71 k-points) to 7.7 min (bands at 50 k-points) on 16 vCPUs (AMD EPYC), summing to 18 min.", "Together these used 72 vCPU-hours."]}}